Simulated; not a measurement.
{"formula": "Ni3Ga7", "space_group": "Im-3m", "property": "optical response and colour of a metal", "method": {"name": "r²SCAN", "program": "dft", "known_error": "In our tests on 21 metals, its reflectance near 633 nm missed the measured one by 4 percentage points in the median, but by 19 to 28 in copper, TiN and AuAl₂, and in an earlier test by 38 in VN."}, "notes": ["The spectrum is that of independent particles, without local fields or spin–orbit coupling. The free electrons' damping isn't calculated, but taken as 0.1 eV. The transitions between bands are smeared by 0.1 eV, and their lifetimes, which would smooth peaks and dips, are left out.", "A reflectance is a flat surface's at normal incidence, and the colour is that of its mirror reflection in daylight. They and ε are means over polarisations. The film is free-standing and has that mean ε, and the sunlight is AM1.5G. The sphere is far smaller than the wavelength, and a value for a range is a mean over photon energy.", "The lowest plasmon is taken as the first energy at which ε₁ rises through zero with an ε₂ under 2, or under 5 if that zero is sharp. The strongest peak of energy loss can lie far higher. Over 8 eV ε₁ often grazes zero, so the plasmon can be many eV wide, and another zero could have counted. Its energy hasn't been tested against measurement.", "The remaining notes are on the crystal's structure and ground state.", "A real form can lie above another if it is made at high pressure or temperature. DFT can also misrank two forms, as r²SCAN puts rutile above anatase, and hcp Co above bcc."], "caution": "The crystal's structure or ground state is in some doubt; see the notes after the results.", "structure": {"cell": {"a": 8.364}, "sites": [["Ni", "12e", 0.3505, 0, 0], ["Ga", "12d", 0.25, 0, 0.5], ["Ga", "16f", 0.1609, 0.1609, 0.1609]], "relaxed_in": "r²SCAN", "starting_structure": "a calculated one from the Materials Project"}, "values": {"unscreened_plasma_energy_of_free_electrons_eV": 4.93, "lowest_plasmon_eV": 15.13, "interband_onset_eV": null, "reflectance_percent": {"450 nm": 62, "550 nm": 62, "633 nm": 58, "650 nm": 59}, "permittivity_at_633_nm": {"ε1": 3.2, "ε2": 29}, "interband_ε2": {"0.5 eV": 35, "0.75 eV": 33, "1 eV": 39, "1.25 eV": 33, "1.5 eV": 29, "2 eV": 29, "3 eV": 21, "5 eV": 9.9}, "colour_CIELAB": {"L*": 82, "a*": -2, "b*": -1, "C*": 2}, "sunlight_absorbed_by_an_opaque_piece_percent": 38, "daylight_through_a_10_nm_film_percent": 13, "absorption_of_a_small_sphere_in_water_um2_per_um3": {"400 to 700 nm": 9.7, "700 to 1350 nm": 4.3}, "mean_interband_ε2_from_800_to_2500_nm": 33}, "ground_state": {"method": "r²SCAN", "program": "dft", "energy_above_hull_meV_per_atom": 30, "magnetic_order": "none"}, "notes_on_the_results": {"notes": ["The mean ε₁ first rises through zero at 1.32 eV, but with an ε₂ of 31 that is too damped to count as a plasmon. The lowest zero that is sharp, or has little loss, is the plasmon at 15.13 eV.", "The mean ε₂ of the transitions between bands is already over 1 at 0.3 eV, the lowest energy that is looked at, so no onset is given. A clear window, in which it stays under 1 just above the plasmon, is looked for only where the plasmon lies under 5 eV.", "The absorption of a small sphere of it in water has no strong, clear peak between 0.5 and 5 eV, but rises to 49 μm² per μm³ by 5 eV. The sphere's plasmon needs ε₁ near −3.5 and a small ε₂.", "The remaining notes are on the crystal's structure and ground state.", "The crystal lies 30 meV per atom above another structure of this formula, one from our own calculations in space group R-3m."]}, "run_times": {"this_property": ["r²SCAN single point with independent-particle optics (20 atoms, 6×6×6 k-mesh, 120 empty bands): 22 min on 4 vCPUs (AMD EPYC)."]}}